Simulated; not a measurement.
{"formula": "NaMn(SCN)3·3H2O", "space_group": "P-3", "property": "effective masses", "method": {"name": "r²SCAN+rVV10 without spin–orbit coupling or phonons, as the bare bands' conductivity masses, averaged over each edge's carriers at 300 K", "program": "The DFT code and BoltzTraP2 26.3.1", "known_error": "We have no test on magnets or on bands as narrow as its electrons' and holes', whose masses depend strongly on the functional, and whose real carriers often hop as small polarons."}, "notes": ["A carrier's mass is the harmonic mean over directions.", "The distance to the next band is the least at one k-point, among the states within 0.1 eV of the edge.", "The moments are held in their order, which a real crystal may have lost at 300 K. Another order, even of nearly the same energy, can halve or double a heavy mass.", "Values are capped at 50 mₑ. A heavier mass is only rough, and the interpolation's noise can make it far too light.", "Coordinates of k are in the reciprocal axes of the conventional cell.", "The remaining notes are on the crystal's structure and ground state.", "Without a U, the gap in r²SCAN+rVV10 of a compound with moments on an open d shell can be several times too narrow.", "r²SCAN+rVV10 can choose the wrong magnetic order, or give one to a crystal that really has none."], "caution": "Some of these results are doubtful; see the notes after them.", "values": {"electron_mass_mₑ": 17, "electron_masses_by_direction_mₑ": {"in the ab plane": 16, "along c": 20}, "electron_density_of_states_mass_mₑ": 6.9, "effective_density_of_conduction_states_at_300_K_per_cm3": 4.5e+20, "conduction_bottom_at": "Γ", "distance_to_the_next_conduction_band_of_its_spin_eV": 0.03, "hole_mass_mₑ": 24, "hole_masses_by_direction_mₑ": {"in the ab plane": 19, "along c": "over 50"}, "hole_density_of_states_mass_mₑ": 18, "effective_density_of_valence_states_at_300_K_per_cm3": 1.9e+21, "valence_top_at": "near k = (0.33, 0.33, 0.35)", "distance_to_the_next_valence_band_of_its_spin_eV": 0.0}, "structure": {"cell": {"a": 9.952, "c": 6.155}, "sites": [["Na", "1a", 0, 0, 0], ["Na", "1b", 0, 0, 0.5], ["Mn", "2d", "1/3", "2/3", 0.0311], ["C", "6g", 0.0248, 0.4166, 0.782], ["O", "6g", 0.0214, 0.8306, 0.7582], ["N", "6g", 0.147, 0.4835, 0.8665], ["H", "6g", 0.0718, 0.2706, 0.2579], ["H", "6g", 0.1064, 0.8099, 0.7719], ["S", "6g", 0.1432, 0.678, 0.3369]], "relaxed_in": "r²SCAN+rVV10", "starting_structure": "a measured one from the Crystallography Open Database"}, "ground_state": {"method": "r²SCAN+rVV10", "program": "dft", "energy_above_hull_meV_per_atom": 151, "magnetic_order": "antiferromagnetic"}, "notes_on_the_results": {"notes": ["The valence band comes within 0.02 eV of its top at Γ too.", "Holes, whose edge lies at a point near k = (0.33, 0.33, 0.35): 19.3 mₑ in the ab plane and 51 along c, with a harmonic mean of 24.4. Their band comes within 0.02 eV of that edge at Γ, where the gap counts as direct. Their density-of-states mass, with all bands and valleys, is 18.2 mₑ. At the edge's own wavevector, the next band of its spin lies 0.08 eV lower. Among the states within 0.1 eV of the edge, that vertical distance falls to zero.", "A check of the slopes at some points suggests that the interpolation makes the holes about 9% too heavy.", "The remaining notes are on the crystal's structure and ground state.", "Its volume ends 6% smaller than in the measured structure from which it began. The calculation leaves out thermal and zero-point expansion."]}, "run_times": {"this_property": ["r²SCAN+rVV10 single point with band energies, 5 runs (40 atoms, 72 k-points, spin-polarised): from 26 s (bands at 1 k-point) to 5.1 min (bands at 320 k-points) on 16 vCPUs (AMD EPYC), summing to 12 min.", "BoltzTraP2, band interpolation and Boltzmann transport (40 atoms, 10 bands, 77 irreducible k-points): 4 s on 4 vCPUs (Intel Xeon).", "Together these used 3.2 vCPU-hours."]}}